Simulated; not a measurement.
{"formula": "SbAsSe3", "space_group": "P2_1/m", "property": "one free layer's structure and bands, and the energy to peel it off the crystal", "method": {"name": "r²SCAN+rVV10, with HSE06 for the gap that is marked so", "program": "dft", "known_error": "In our tests its exfoliation energies lay within the wide scatter of measurements for three crystals and 35% under the one measurement for a fourth, the gaps of 11 monolayers were on average a fifth narrower than tunnelling spectra give on a substrate (which itself narrows them), and the ionisation energies of three dichalcogenides were within 0.15 eV of the usual values on a substrate, so that with the narrow gaps their affinities came out 0.4 to 0.6 eV too large, while wide-gap BN's ionisation energy was 1.5 eV too small. Those tests were all without HSE06."}, "notes": ["X lies along the layer's a, and Y along its b.", "Here k is in the reciprocal vectors of the layer's cell.", "The layer's other figures leave out spin–orbit coupling.", "The layer was relaxed with about 14 Å of vacuum between its images, keeping its symmetry, and wasn't tested for distortions or unstable vibrations. Its cell is converged to about 0.3% by its stress, with any steps made between relaxations in fixed cells.", "The space group and the ground state are the bulk crystal's, as are the sizes of the errors in the later notes, though their warnings about the method hold for the layer too."], "caution": "Some of these results are doubtful; see the notes after them.", "values": {"exfoliation_energy_meV_per_Å2": 25.9, "exfoliation_energy_meV_per_atom": 112, "layer_band_gap_eV": 0.68, "layer_gap_is_direct": null, "layer_least_direct_gap_eV": 0.77, "layer_least_direct_gap_at": "a point near k = (0.11, 0.5)", "layer_band_gap_hse06_eV": 1.02, "layer_band_gap_with_spin_orbit_eV": 0.66, "layer_ionisation_energy_eV": 5.07, "layer_electron_affinity_eV": 4.38, "layer_magnetic_order": "none", "layer_thickness_between_outermost_nuclei_Å": 4.51, "layer_strain_when_freed_percent": {"least": 0.2, "greatest": 0.5}, "layer_spacing_in_the_crystal_Å": 6.01, "shortest_contact_between_layers_Å": 3.58}, "structure": {"free_layer": {"layer_group_in_its_standard_setting": "p2_1/m11", "cell": {"a": 4.018, "b": 10.845, "gamma": 90.0}, "columns": ["element", "x", "y", "height_Å"], "atoms": [["Sb", 0.75, 0.9372, -1.614], ["Sb", 0.25, 0.0628, 1.614], ["As", 0.25, 0.6421, -0.06], ["As", 0.75, 0.3579, 0.06], ["Se", 0.25, 0.7643, -2.257], ["Se", 0.25, 0.4574, -1.404], ["Se", 0.25, 0.1257, -0.85], ["Se", 0.75, 0.8743, 0.85], ["Se", 0.75, 0.5426, 1.404], ["Se", 0.75, 0.2357, 2.257]], "relaxed_in": "r²SCAN+rVV10"}, "bulk_crystal": {"cell": {"a": 6.014, "b": 3.999, "c": 10.818, "beta": 87.35}, "sites": [["Sb", "2e", 0.2708, 0.25, 0.4328], ["As", "2e", 1.0042, 0.25, 0.8567], ["Se", "2e", 0.625, 0.25, 0.7427], ["Se", "2e", 0.764, 0.25, 1.0446], ["Se", "2e", 0.8611, 0.25, 0.3755]], "relaxed_in": "r²SCAN+rVV10", "starting_structure": "a calculated one from the Alexandria database"}}, "ground_state": {"method": "r²SCAN+rVV10", "program": "dft", "energy_above_hull_meV_per_atom": 102, "magnetic_order": "none"}, "notes_on_the_results": {"notes": ["The layer's gap comes out indirect, with its valence top at a point near k = (0.18, 0.49) and its conduction bottom at Y, but by under 0.1 eV, too little for the method to settle.", "In HSE06, by the DFT code, at the same positions and without spin–orbit coupling, the layer's gap is 1.02 eV, direct or nearly so. The crystal's gap in HSE06 is 0.57 eV.", "In the DFT code's r²SCAN+rVV10, the layer's gap is 0.66 eV with spin–orbit coupling and 0.68 eV without.", "The shortest contact between the crystal's layers is Sb–Se, which may be partly a chemical bond, unlike those in the van der Waals crystals of our tests.", "The remaining notes are on the crystal's structure and ground state.", "The crystal's relaxation moved far from the starting structure.", "Another structure of this formula, one from Alexandria in space group Pnma, lies 88 meV per atom below the crystal.", "In r²SCAN+rVV10, a gap as narrow as this crystal's is often half the real one, or less."]}, "run_times": {"this_property": ["r²SCAN+rVV10 single point, 5 runs (10 atoms): from 18 s (144 k-points) to 21 s (24 k-points, cell with vacuum) on 4 vCPUs (AMD EPYC), summing to 99 s.", "r²SCAN+rVV10 single point (10 atoms, 144 k-points): 10 s on 16 vCPUs (AMD EPYC).", "r²SCAN+rVV10 relaxation in a fixed cell, 4 runs (10 atoms, 24 k-points, cell with vacuum): from 12 s (6 steps) to 18 s (8 steps) on 16 vCPUs (AMD EPYC), summing to 59 s.", "r²SCAN+rVV10 single point with band energies, 6 runs (10 atoms, 24 k-points, cell with vacuum): from 16 s (bands at 65 k-points) to 32 s (bands at 103 k-points) on 16 vCPUs (AMD EPYC), summing to 2.2 min.", "HSE06 single point with band energies (10 atoms, 10 k-points, bands at 4 k-points, cell with vacuum): 33 s on 32 vCPUs (AMD EPYC).", "HSE06 single point with band energies (10 atoms, 72 k-points, bands at 6 k-points): 51 s on 16 vCPUs (AMD EPYC).", "r²SCAN+rVV10+SOC single point with band energies (10 atoms, 16 k-points, bands at 15 k-points, cell with vacuum): 30 s on 16 vCPUs (AMD EPYC).", "Together these used 1.7 vCPU-hours."]}}